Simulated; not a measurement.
{"formula": "C13H13BrCuN2O2", "space_group": "P-1", "property": "relaxed structure and formation energy", "method": {"name": "r²SCAN+rVV10", "program": "dft", "known_error": "On molecular and organic crystals with hydrogen in our tests, none with a Hubbard U, it put 14 formation energies 0.1 eV per atom below their measured enthalpies, and made volumes 5% too small, on average. Its competing phases and elements may have used any of our builds. Put on one zero, their energies agreed within 0.13 meV per atom in nine of ten, but about one magnetic run in fifty ended in another state."}, "notes": ["The hull is built from a list of measured and predicted phases of these elements, in the same method. Most of those were relaxed by a learned potential and then loosely by DFT, which in a few left the potential's cell as it was.", "In our tests the cohesive energies of 22 transition metals missed by 0.4 eV per atom on average, and a compound carries its elements' errors in proportion.", "The formation energy leaves out zero-point energy, which matters with so much hydrogen.", "The cohesive energy is relative to free atoms, and not to free molecules.", "An organic compound can lie far above the hull and still keep, since its bonds change only over high barriers.", "The groups are judged by their atoms' distances, and leave out bonds to metals.", "A label such as N1 counts that element's sites, in the structure's order.", "The formation energy is relative to N₂ molecules, H₂ molecules, fcc Cu, graphite, O₂ molecules and solid Br₂.", "Our list of phases has no other structure of this formula, so none was compared.", "r²SCAN binds monovalent Cu in oxides too weakly against divalent Cu and the metal, by about 0.1 eV for each Cu atom in our test against measurement. So it makes Cu₂O unstable against CuO and Cu, though the real one is stable. r²SCAN binds monovalent Cu in halides too weakly against divalent Cu and the metal, by 0.3 to 0.5 eV for each Cu atom in our tests against measurement. So it makes the real CuCl, CuBr and CuI unstable, and halides with less Cu too stable.", "Without a U, the gap in r²SCAN+rVV10 of a compound with moments on an open d shell can be several times too narrow.", "r²SCAN+rVV10 can choose the wrong magnetic order, or give one to a crystal that really has none."], "caution": "Some of these results are doubtful; see the notes after them.", "values": {"formation_energy_eV_per_atom": -0.153, "energy_above_hull_meV_per_atom": 227, "cohesive_energy_eV_per_atom": 4.89, "band_gap_eV": 1.42, "gap_is_direct": true, "least_direct_gap_eV": 1.42, "density_g_per_cm3": 1.98, "volume_Å3_per_atom": 9.75, "magnetic_order": "antiferromagnetic", "kind_of_order_is_decided_in_this_method": false, "net_moment_μB_per_formula_unit": 0.0, "covalent_groups_of_non_metals_per_formula_unit": {"C12H9N2O": 1, "CH4O": 1}, "dimensions_of_bonding": 0, "is_polar": false, "nearest_neighbours_Å": {"H–O": 0.98, "H–C": 1.08, "N–C": 1.29, "C–O": 1.32, "N–Cu": 1.94, "Cu–Br": 2.34}, "neighbours": {"N1 and N2": "2 C at 1.29 to 1.38 Å (119 to 129° apart) and 1 Cu at 1.94 to 2.01 Å", "H1, H2, H3, H4, H5, H6, H7, H8, H9, H10, H11 and H12": "1 C at 1.08 to 1.10 Å", "H13": "1 O at 0.98 Å, facing 1 O at 1.79 Å (O–H···O 168°)", "Cu": "2 N at 1.94 and 2.01 Å, 1 O at 1.97 Å and 1 Br at 2.34 Å [CuN₂OBr square, angles 81 to 99°]", "C1, C3, C4, C9, C10, C11 and C12": "1 H at 1.08 to 1.09 Å and 2 C at 1.38 to 1.41 Å (C–C–C 119 to 122°)", "C2 and C6": "1 H at 1.08 to 1.09 Å, 1 N at 1.29 to 1.33 Å and 1 C at 1.39 to 1.45 Å (N–C–C 115 to 122°)", "C5 and C7": "1 N at 1.36 to 1.38 Å and 2 C at 1.39 to 1.45 Å", "C8": "1 O at 1.32 Å and 2 C at 1.41 and 1.42 Å", "C13": "3 H (1 at 1.09 and 2 at 1.10 Å) and 1 O at 1.42 Å", "O1": "1 C at 1.32 Å and 1 Cu at 1.97 Å (C–O–Cu 111°)", "O2": "1 H at 0.98 Å and 1 C at 1.42 Å", "Br": "1 Cu at 2.34 Å"}, "lowest_mixture_of_other_formulas": [{"formula": "C", "share_of_atoms": 0.391}, {"formula": "NH3·H2O", "space_group": "Pbca", "share_of_atoms": 0.219, "formation_energy_eV_per_atom": -0.675}, {"formula": "NH4Br", "space_group": "P-43m", "share_of_atoms": 0.188, "formation_energy_eV_per_atom": -0.6, "structure_is_from": "the Materials Project"}, {"formula": "H2O", "space_group": "R-3", "share_of_atoms": 0.094, "formation_energy_eV_per_atom": -1.067, "structure_is_from": "the Materials Project"}, {"formula": "CH4", "space_group": "I-43m", "share_of_atoms": 0.078, "formation_energy_eV_per_atom": -0.258, "structure_is_from": "the Materials Project"}, {"formula": "Cu", "share_of_atoms": 0.031}], "energy_above_that_mixture_meV_per_atom": 227}, "structure": {"cell": {"a": 6.714, "b": 9.133, "c": 10.5, "alpha": 100.1, "beta": 99.51, "gamma": 91.31}, "sites": [["N", "2i", 0.1586, 0.349, 0.2332], ["N", "2i", 0.2253, 0.429, 0.0203], ["H", "2i", 0.0761, 0.1461, 0.4565], ["H", "2i", 0.1117, 0.4074, 0.4233], ["H", "2i", 0.1114, 0.9375, 0.2715], ["H", "2i", 0.1729, 0.0031, 0.06], ["H", "2i", 0.2286, 0.2065, 0.9261], ["H", "2i", 0.2351, -0.0052, 0.6228], ["H", "2i", 0.2854, 0.3311, 0.7667], ["H", "2i", 0.3509, 0.8797, 0.9259], ["H", "2i", 0.368, 0.5031, 0.6206], ["H", "2i", 0.3838, 0.1551, 0.6122], ["H", "2i", 0.3954, 0.7747, 0.702], ["H", "2i", 0.4955, -0.0182, 0.6148], ["H", "2i", 0.4557, 0.8506, 0.1772], ["Cu", "2i", 0.2106, 0.5507, 0.1892], ["C", "2i", 0.1047, 0.1675, 0.3628], ["C", "2i", 0.124, 0.3145, 0.3455], ["C", "2i", 0.1218, 0.0531, 0.26], ["C", "2i", 0.1562, 0.0891, 0.1421], ["C", "2i", 0.1724, 0.2379, 0.131], ["C", "2i", 0.2099, 0.2867, 0.0129], ["C", "2i", 0.2668, 0.5098, 0.9273], ["C", "2i", 0.2843, 0.6657, 0.9764], ["C", "2i", 0.2981, 0.4507, 0.8004], ["C", "2i", 0.3327, 0.7602, 0.8923], ["C", "2i", 0.3442, 0.5464, 0.7195], ["C", "2i", 0.3593, 0.7004, 0.7659], ["C", "2i", 0.383, 0.0535, 0.6543], ["O", "2i", 0.2565, 0.7158, 0.0976], ["O", "2i", 0.4205, 0.085, 0.7936], ["Br", "2i", 0.206, 0.6986, 0.3948]], "relaxed_in": "r²SCAN+rVV10", "before_relaxation": {"source": "a measured one from the Crystallography Open Database", "space_group": "P-1", "cell": {"a": 6.899, "b": 9.347, "c": 10.653, "alpha": 100.28, "beta": 98.7, "gamma": 91.91}, "sites": [["N", "2i", 0.1598, 0.356, 0.2319], ["N", "2i", 0.2272, 0.4337, 0.022], ["H", "2i", 0.0846, 0.155, 0.4367], ["H", "2i", 0.1117, 0.3949, 0.4112], ["H", "2i", 0.1175, 0.9701, 0.2675], ["H", "2i", 0.1707, 0.0292, 0.073], ["H", "2i", 0.237, 0.222, 0.935], ["H", "2i", 0.2474, 0.0047, 0.6344], ["H", "2i", 0.2877, 0.355, 0.7748], ["H", "2i", 0.3413, 0.8572, 0.9221], ["H", "2i", 0.3641, 0.5116, 0.6407], ["H", "2i", 0.3651, 0.1492, 0.6288], ["H", "2i", 0.386, 0.7599, 0.7153], ["H", "2i", 0.4713, 0.0031, 0.6233], ["H", "2i", 0.487, 0.867, 0.19], ["Cu", "2i", 0.2092, 0.555, 0.1879], ["C", "2i", 0.1083, 0.1767, 0.3583], ["C", "2i", 0.1251, 0.321, 0.3426], ["C", "2i", 0.1268, 0.067, 0.2579], ["C", "2i", 0.1593, 0.1021, 0.1429], ["C", "2i", 0.1749, 0.2463, 0.1321], ["C", "2i", 0.2123, 0.295, 0.0144], ["C", "2i", 0.268, 0.513, 0.9286], ["C", "2i", 0.2837, 0.6637, 0.9768], ["C", "2i", 0.298, 0.4552, 0.8041], ["C", "2i", 0.3297, 0.7568, 0.8937], ["C", "2i", 0.3432, 0.5484, 0.7243], ["C", "2i", 0.3572, 0.6977, 0.7699], ["C", "2i", 0.3721, 0.0588, 0.6597], ["O", "2i", 0.2561, 0.7137, 0.0975], ["O", "2i", 0.4197, 0.0871, 0.7941], ["Br", "2i", 0.1981, 0.7003, 0.3886]]}}, "measured": ["Measured at 298 K: a = 6.899 Å, b = 9.347 Å, c = 10.653 Å, α = 100.28°, β = 98.70° and γ = 91.91° (Das et al., Crystal Growth & Design, 2006; COD 4511530). The relaxed volume is 6.4% smaller. In the measured cell, the relaxed fractional coordinates put every atom but H within 0.14 Å of its measured place, and every H within 0.32 Å. A measured place of H is often rough, above all where it was found with X-rays, which hardly see H and put it too near the atom that it is bonded to."], "notes_on_the_results": {"notes": ["DFT reaches this structure both by itself and after a learned potential has taken the relaxation's first steps. No distortion of lower symmetry was looked for, except any that an order of spins or orbitals brings, so the crystal may be unstable against one.", "The lowest orders that were compared lie within 1 meV per magnetic atom of each other, so in this method the crystal would order only below about 10 K, if at all, unless other pairs of spins couple more strongly.", "Its volume ends 6% smaller than in the measured structure from which it began. The calculation leaves out thermal and zero-point expansion.", "The strongest bonds, judged by their lengths, form separate CuC₁₂ON₂H₉Br and CH₄O groups, and the shortest contact between those is H–O at 1.79 Å. Between atoms other than H it is O–O at 2.75 Å.", "The magnetic order is undecided, since the lowest states are too close to rank with confidence.", "The band gap is direct, at Γ."]}, "run_times": {"relaxation_and_ground_state": ["The learned potential PET-MAD, first guess at the structure, which DFT may not use (64 atoms): 46 s on 4 vCPUs (AMD EPYC).", "r²SCAN+rVV10 single point, 24 runs: from 6 s (64 atoms, 12 k-points, light settings) to 40 s (128 atoms, 6 k-points, spin-polarised, light settings) on 16 vCPUs, summing to 7.0 min.", "r²SCAN+rVV10 relaxation, 5 runs (64 atoms, spin-polarised): from 19 s (18 k-points, 2 steps) to 2.8 min (60 k-points, 2 steps) on 16 vCPUs, summing to 5.3 min.", "r²SCAN+rVV10 single point with band energies, 2 runs (64 atoms, 60 k-points, spin-polarised): 76 s (bands at 37 k-points) and 1.8 min (bands at 94 k-points) on 16 vCPUs (AMD EPYC).", "Together these used 4.2 vCPU-hours."]}}